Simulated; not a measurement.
{"material": "amorphous SiO₂/largely crystalline HfO₂ with an oxide layer of 75% Ta and 25% Ca", "family": "dipole layers between amorphous silica and largely crystalline hafnia", "design": {"dopant": "Ca", "codopant": "Ta", "share": 75}, "added_cations_1e14_per_cm2": {"Ca": 1.81, "Ta": 5.44}, "method": "Learned potentials made this structure. NEP89 quenched the two films, and PET-MAD relaxed them, and then, with every mass set to 25 u, melted the middle of the stack at 5000 K, held it at 3200 K for 4.5 ps, cooled it to 1400 K in 9 ps and then to 100 K, and relaxed it. r²SCAN at 500 eV (PAW, Γ point, dipole correction) then relaxed it for up to 12 steps, towards 0.12 eV/Å. Atoms tagged 0 stayed where the potentials put them, and those tagged 2 moved as one body. The undoped stacks' and crystalline oxides' values were calculated beforehand in the DFT code, with the same PAW files. A threshold shift is the vacuum step of a blank, which is the same stack with a layer of HfO₂, less this stack's.", "check_against_measurements": "This method missed its check: for six elements, differences between mean shifts were 0.32 V off, where 0.25 was allowed and predicting no change gives 0.44. That supports a large change's direction, and not its size. The other quantities are unchecked. No measured shift was compared for Ca.", "limits": "There is no silicon channel, gate metal or fixed charge, and the layer was put at the interface by hand. The potentials have no explicit long-range electrostatics. PET-MAD's energies favour large dipoles more than r²SCAN's do, so it probably exaggerates differences between layers. The slab's free faces can set its gap. The melt's height is fixed by an assumed volume for each oxide, which the added thickness mostly repeats.", "note": "This is one small glass. Its step scatters from glass to glass by 0.6 to 1.2 V, depending on the layer, so only the mean of many is a prediction. A state's shares are as the DFT code divides it among the atoms, and another division would give other shares.", "zero_of_the_shifts": "The blank only adds HfO₂ to HfO₂, which should shift nothing, yet its vacuum step lies 0.26 ± 0.05 V from that of the stack with no layer, for an unknown cause. So the zero of these shifts is unsure by about that much, and those from the blank were mostly more negative than the measured ones.", "threshold_shift_of_all_cells_V": {"mean": -0.268, "standard_error": 0.07, "cells": 128, "mean_from_the_stack_with_no_layer": -0.003}, "r2SCAN": {"vacuum_step_hafnia_less_silica_eV": -0.889, "slab_gap_eV": 4.052, "highest_filled_state_shares": {"O": 0.95, "Si": 0.0, "Hf": 0.05, "Ca": 0.0, "Ta": 0.0}, "lowest_empty_state_shares": {"O": 0.38, "Si": 0.01, "Hf": 0.13, "Ca": 0.01, "Ta": 0.48}, "threshold_shift_V": -0.755, "largest_force_left_eV_per_angstrom": 0.068, "dopants": {"Ca": {"effective_coordination_number": 4.73, "oxygen_bond_angstrom": 2.308, "share_of_its_oxygens_on_Si": 0.0, "share_of_its_oxygens_on_Hf": 0.7}, "Ta": {"effective_coordination_number": 4.59, "oxygen_bond_angstrom": 1.913, "share_of_its_oxygens_on_Si": 0.25, "share_of_its_oxygens_on_Hf": 0.5}}, "Si_O_Si_bridges": 45, "oxygens_on_one_Si": 6, "O_O_bonds": 0}, "structure_from_the_learned_potentials": {"cell_angstrom": [10.5, 10.5, 30.0], "elements": "O O O O O O Si Si Si O O O Si O Si Si Si Si O O O O O Si O O O Si O O Si O O O Si O O O Si O O Si O O O O O Si Si O Si O O O O O Si O O Si O Si O Si Si Si O O Si O O O O Hf Hf O Hf Hf O O Hf O O O Hf O O O O O O O Hf O Hf O O O O O Hf Hf O O O Hf Hf Hf O Hf O Hf O O O Hf O Hf O O O O O Hf O O O O O Hf O O Hf O Hf O O O Hf O O Hf Hf O O O O Ca O O O Ta Ta Ta O Ca Ta O O O O O Ta Ta O O O O O", "tags": "1100110000001101000110000111010110110110110000010000101110000101010101111222211212222121212221212122212221121111211212122121111222121111111122121111111111111111111111111", "positions_angstrom": [[0.853, 5.673, 11.865], [3.221, 5.154, 10.781], [2.245, 6.961, 6.285], [9.739, 0.756, 5.498], [1.067, 0.929, 11.705], [7.587, 10.061, 10.115], [4.377, 3.445, 7.066], [8.325, 4.834, 6.846], [2.793, 5.748, 7.213], [3.972, 4.904, 6.434], [1.731, 2.239, 9.136], [9.006, 8.667, 5.826], [4.308, 0.578, 11.955], [3.597, 9.837, 12.728], [6.05, 4.673, 9.074], [8.145, 0.26, 11.491], [5.438, 9.182, 6.902], [8.047, 7.608, 6.623], [8.058, 1.578, 7.269], [3.417, 1.412, 10.902], [3.54, 7.69, 11.062], [2.16, 9.079, 8.035], [0.265, 2.458, 7.075], [9.608, 6.411, 8.857], [4.755, 3.789, 8.626], [6.979, 3.923, 10.168], [3.047, 7.42, 13.754], [0.511, 9.912, 11.583], [3.973, 8.956, 6.227], [9.112, 4.1, 11.787], [6.451, 1.424, 7.147], [8.297, 1.821, 11.081], [2.889, 4.753, 13.366], [10.213, 9.863, 7.705], [9.724, 5.602, 11.851], [1.65, 3.271, 11.594], [1.187, 9.284, 5.628], [5.483, 6.039, 9.803], [5.771, 2.655, 13.854], [9.506, 5.06, 7.959], [9.31, 6.261, 10.423], [2.17, 4.743, 11.92], [5.422, 9.258, 8.545], [1.712, 4.614, 7.685], [3.032, 2.526, 6.952], [6.487, 8.022, 6.496], [5.645, 2.652, 6.434], [3.904, 6.418, 10.047], [9.346, 2.083, 6.409], [3.34, 6.514, 8.526], [2.411, 8.58, 6.5], [6.914, 4.845, 7.693], [7.421, 0.306, 12.946], [8.411, 7.38, 8.232], [0.705, 9.595, 10.06], [9.464, 9.924, 11.934], [1.925, 1.961, 10.729], [0.404, 7.352, 8.629], [8.251, 6.157, 5.909], [1.647, 2.975, 7.707], [6.047, 0.08, 6.343], [2.925, 8.363, 12.446], [5.942, 1.275, 8.679], [7.754, 3.305, 11.447], [10.173, 9.781, 6.084], [6.082, 10.374, 9.535], [8.738, 3.546, 5.925], [5.374, 10.421, 10.974], [0.667, 8.96, 8.649], [6.728, 3.312, 12.718], [1.34, 8.808, 12.411], [4.777, 1.595, 13.112], [3.698, 4.541, 18.827], [2.043, 4.482, 22.97], [9.04, 4.476, 22.976], [0.291, 0.341, 22.678], [0.296, 7.066, 24.071], [7.333, 8.16, 20.34], [5.527, 9.592, 20.818], [7.294, 5.591, 22.691], [8.93, 0.206, 19.026], [7.294, 0.342, 22.685], [5.545, 5.922, 24.502], [0.275, 3.062, 22.487], [3.792, 1.813, 24.071], [9.187, 7.016, 20.353], [2.041, 0.673, 24.488], [7.599, 9.648, 15.462], [5.54, 3.11, 24.455], [2.007, 9.18, 20.862], [2.051, 8.366, 24.434], [3.81, 8.315, 22.482], [0.287, 1.814, 24.07], [9.053, 4.07, 20.808], [3.801, 7.068, 24.07], [7.413, 1.525, 19.282], [9.047, 8.363, 24.448], [4.601, 2.128, 18.191], [2.047, 5.926, 24.494], [2.035, 3.112, 24.437], [5.546, 9.727, 22.966], [0.723, 7.521, 20.572], [9.043, 0.668, 24.496], [3.796, 0.342, 22.676], [5.551, 8.364, 24.446], [7.159, 3.1, 20.429], [5.61, 0.452, 19.274], [5.546, 4.477, 22.978], [3.823, 10.056, 18.771], [3.738, 3.08, 20.27], [2.079, 4.004, 20.977], [5.584, 5.674, 19.07], [5.538, 0.667, 24.493], [1.154, 7.886, 18.625], [2.543, 6.691, 20.437], [7.29, 1.814, 24.078], [5.347, 1.826, 20.692], [9.042, 9.727, 22.969], [8.597, 1.313, 16.938], [9.049, 5.92, 24.5], [3.8, 3.063, 22.489], [5.563, 7.088, 20.586], [3.798, 5.59, 22.686], [2.675, 0.967, 17.715], [1.016, 2.038, 16.728], [3.428, 1.745, 16.044], [5.488, 4.352, 20.761], [9.034, 3.111, 24.453], [7.288, 3.06, 22.493], [2.044, 9.732, 22.962], [8.83, 9.629, 20.755], [0.292, 5.588, 22.685], [3.829, 8.333, 20.253], [2.179, 2.138, 19.292], [0.382, 3.238, 20.159], [10.194, 1.42, 19.848], [9.644, 9.306, 17.746], [7.054, 9.532, 18.753], [2.38, 6.092, 18.354], [7.498, 6.564, 15.358], [0.29, 8.313, 22.485], [7.298, 7.068, 24.077], [9.032, 5.559, 18.876], [7.3, 8.312, 22.487], [7.275, 6.849, 18.716], [9.174, 4.171, 15.543], [6.681, 1.94, 14.999], [7.684, 8.126, 16.942], [4.111, 7.146, 18.485], [9.129, 6.284, 13.162], [2.053, 7.063, 16.471], [9.193, 6.115, 15.115], [0.566, 8.45, 16.821], [2.423, 5.92, 14.854], [9.589, 6.44, 17.158], [1.623, 1.021, 14.715], [8.066, 0.68, 14.735], [5.603, 4.778, 17.132], [1.666, 9.963, 16.519], [10.122, 7.969, 15.276], [2.891, 4.702, 16.371], [7.296, 4.413, 18.973], [9.785, 2.695, 16.578], [4.387, 3.514, 16.645], [0.723, 5.564, 14.664], [4.919, 3.648, 14.8], [9.833, 3.601, 18.243], [0.606, 5.428, 19.37], [9.855, 1.368, 14.675]]}, "structure_after_r2SCAN": {"cell_angstrom": [10.5, 10.5, 30.0], "elements": "O O O O O O Si Si Si O O O Si O Si Si Si Si O O O O O Si O O O Si O O Si O O O Si O O O Si O O Si O O O O O Si Si O Si O O O O O Si O O Si O Si O Si Si Si O O Si O O O O Hf Hf O Hf Hf O O Hf O O O Hf O O O O O O O Hf O Hf O O O O O Hf Hf O O O Hf Hf Hf O Hf O Hf O O O Hf O Hf O O O O O Hf O O O O O Hf O O Hf O Hf O O O Hf O O Hf Hf O O O O Ca O O O Ta Ta Ta O Ca Ta O O O O O Ta Ta O O O O O", "tags": "1100110000001101000110000111010110110110110000010000101110000101010101111222211212222121212221212122212221121111211212122121111222121111111122121111111111111111111111111", "positions_angstrom": [[0.842, 5.679, 11.758], [3.217, 5.136, 10.735], [2.245, 6.961, 6.285], [9.739, 0.756, 5.498], [1.084, 0.912, 11.728], [7.596, 10.07, 10.089], [4.377, 3.445, 7.066], [8.325, 4.834, 6.846], [2.793, 5.748, 7.213], [3.972, 4.904, 6.434], [1.731, 2.239, 9.136], [9.006, 8.667, 5.826], [4.3, 0.586, 11.912], [3.577, 9.853, 12.68], [6.05, 4.673, 9.074], [8.154, 0.291, 11.453], [5.438, 9.182, 6.902], [8.047, 7.608, 6.623], [8.058, 1.578, 7.269], [3.404, 1.396, 10.849], [3.544, 7.697, 11.018], [2.16, 9.079, 8.035], [0.265, 2.458, 7.075], [9.608, 6.411, 8.857], [4.755, 3.789, 8.626], [7.003, 3.924, 10.138], [3.092, 7.434, 13.688], [0.499, 9.903, 11.576], [3.973, 8.956, 6.227], [9.129, 4.105, 11.776], [6.451, 1.424, 7.147], [8.351, 1.837, 11.004], [2.852, 4.753, 13.298], [10.213, 9.863, 7.705], [9.716, 5.612, 11.802], [1.625, 3.255, 11.576], [1.187, 9.284, 5.628], [5.49, 6.037, 9.8], [5.736, 2.691, 13.774], [9.506, 5.06, 7.959], [9.261, 6.267, 10.397], [2.146, 4.737, 11.858], [5.422, 9.258, 8.545], [1.712, 4.614, 7.685], [3.032, 2.526, 6.952], [6.487, 8.022, 6.496], [5.645, 2.652, 6.434], [3.912, 6.411, 10.036], [9.346, 2.083, 6.409], [3.34, 6.514, 8.526], [2.411, 8.58, 6.5], [6.914, 4.845, 7.693], [7.384, 0.406, 12.868], [8.411, 7.38, 8.232], [0.679, 9.642, 10.039], [9.454, 9.937, 11.935], [1.914, 1.948, 10.721], [0.404, 7.352, 8.629], [8.251, 6.157, 5.909], [1.647, 2.975, 7.707], [6.047, 0.08, 6.343], [2.932, 8.373, 12.396], [5.942, 1.275, 8.679], [7.784, 3.303, 11.406], [10.173, 9.781, 6.084], [6.088, 10.372, 9.526], [8.738, 3.546, 5.925], [5.375, 10.418, 10.957], [0.667, 8.96, 8.649], [6.742, 3.297, 12.658], [1.336, 8.777, 12.359], [4.732, 1.638, 13.043], [3.672, 4.605, 18.666], [2.004, 4.548, 22.781], [9.001, 4.542, 22.788], [0.252, 0.407, 22.49], [0.258, 7.132, 23.883], [7.294, 8.219, 20.164], [5.488, 9.659, 20.632], [7.256, 5.657, 22.503], [8.9, 0.264, 18.864], [7.256, 0.408, 22.497], [5.507, 5.988, 24.314], [0.237, 3.129, 22.299], [3.754, 1.879, 23.882], [9.142, 7.075, 20.181], [2.002, 0.739, 24.3], [7.566, 9.681, 15.296], [5.501, 3.176, 24.267], [1.967, 9.259, 20.671], [2.013, 8.432, 24.246], [3.772, 8.381, 22.294], [0.249, 1.88, 23.882], [9.009, 4.138, 20.614], [3.762, 7.134, 23.882], [7.386, 1.572, 19.136], [9.008, 8.429, 24.26], [4.598, 2.195, 17.992], [2.008, 5.992, 24.306], [1.996, 3.178, 24.249], [5.508, 9.794, 22.778], [0.673, 7.596, 20.395], [9.004, 0.734, 24.307], [3.757, 0.408, 22.488], [5.512, 8.43, 24.257], [7.115, 3.163, 20.244], [5.579, 0.512, 19.094], [5.507, 4.543, 22.79], [3.793, 10.128, 18.578], [3.697, 3.144, 20.104], [2.043, 4.067, 20.786], [5.534, 5.744, 18.908], [5.499, 0.734, 24.305], [1.108, 7.953, 18.455], [2.488, 6.76, 20.269], [7.252, 1.88, 23.89], [5.304, 1.886, 20.504], [9.003, 9.793, 22.78], [8.532, 1.378, 16.782], [9.011, 5.986, 24.311], [3.762, 3.129, 22.301], [5.523, 7.158, 20.408], [3.76, 5.656, 22.498], [2.65, 1.036, 17.522], [0.973, 2.11, 16.57], [3.378, 1.837, 15.86], [5.449, 4.414, 20.583], [8.995, 3.177, 24.265], [7.25, 3.127, 22.304], [2.006, 9.798, 22.774], [8.813, 9.683, 20.574], [0.254, 5.654, 22.497], [3.778, 8.406, 20.07], [2.16, 2.203, 19.096], [0.352, 3.304, 19.983], [10.182, 1.482, 19.638], [9.618, 9.394, 17.564], [7.023, 9.587, 18.579], [2.325, 6.143, 18.203], [7.458, 6.61, 15.234], [0.252, 8.379, 22.297], [7.26, 7.134, 23.889], [8.975, 5.61, 18.721], [7.262, 8.378, 22.299], [7.239, 6.902, 18.553], [9.146, 4.224, 15.371], [6.573, 1.963, 14.963], [7.642, 8.187, 16.791], [4.05, 7.209, 18.322], [9.101, 6.362, 13.055], [2.002, 7.122, 16.328], [9.159, 6.178, 14.996], [0.542, 8.528, 16.655], [2.402, 5.947, 14.759], [9.566, 6.51, 17.011], [1.584, 1.168, 14.53], [8.012, 0.759, 14.676], [5.555, 4.896, 16.952], [1.637, 10.042, 16.33], [10.084, 8.037, 15.123], [2.829, 4.735, 16.266], [7.24, 4.459, 18.78], [9.741, 2.755, 16.414], [4.375, 3.59, 16.502], [0.696, 5.629, 14.529], [4.896, 3.746, 14.653], [9.776, 3.664, 18.069], [0.556, 5.475, 19.197], [9.796, 1.458, 14.542]]}, "run_times": ["melt and quench of 2 cells with the learned potential PET-MAD, 64 runs (169 atoms): 2,121 to 4,996 s each on 4 vCPUs (AMD EPYC, Intel Xeon).", "r²SCAN relaxation, 128 runs (169 atoms): 104 to 1,045 s each on 16 vCPUs (AMD EPYC, Intel Xeon).", "HSE06 single point, 4 runs (169 atoms): 406 to 755 s each on 16 vCPUs (AMD EPYC)."]}